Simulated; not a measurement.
{"formula": "Mg7Si4O14(OH)2", "space_group": "C2", "property": "the elastic constants, and the bulk, shear and Young's moduli", "method": {"name": "small strains, starting from the crystal as relaxed in optB86b-vdW", "program": "VASP 6.6.1", "run_in": "optB86b-vdW", "as_run": ["VASP strained the relaxed crystal, in optB86b-vdW."], "by_quantity": ["elastic constant C₁₁, elastic constant C₁₂, elastic constant C₁₃, elastic constant C₃₃, elastic constant C₄₄, elastic constant C₆₆: optB86b-vdW; in the model cell's axes, which needn't be the real crystal's"], "in_general": "The cell is strained slightly along each independent direction, its atoms are relaxed, and the elastic constants are read from the stresses, in the ground state's own method and magnetic order. The moduli are Hill's means for a dense polycrystal at 0 K. They say how a perfect crystal gives at first, and nothing of when it yields or breaks. Our DFT code, VASP or ABINIT gives the forces and stresses, and our own scripts fit the constants to them. Outside our DFT code they also relax the atoms, and they correct VASP's stress for its cutoff.", "caveats": ["Real hydrous wadsleyite has its Mg vacancies mostly on one site, at random, with H on the O beside them. This is an ordered model of it."]}, "notes": ["VASP strained the relaxed crystal, in optB86b-vdW."], "values": {"bulk_modulus_in_GPa": 139, "shear_modulus_in_GPa": 90, "Young's_modulus_in_GPa": 222}, "structure": {"cell": {"a": 10.247, "b": 11.658, "c": 5.696, "beta": 126.47}, "sites": [["Mg", "2a", 0, 0, 0], ["Mg", "2a", 0, 0.2677, 0], ["Mg", "2b", 0, -0.0085, 0.5], ["Mg", "4c", 0.2211, 0.6335, 0.9801], ["Mg", "4c", 0.2277, 0.3775, -0.0518], ["H", "4c", 0.0689, 0.169, 0.4141], ["Si", "4c", 0.1371, 0.5043, 0.3814], ["Si", "4c", 0.134, 0.7605, 0.389], ["O", "4c", 0.0107, 0.3988, 0.2522], ["O", "4c", 0.0035, 0.8685, 0.2517], ["O", "4c", 0.0177, 0.1284, 0.767], ["O", "4c", 0.0336, 0.632, 0.2859], ["O", "4c", 0.2491, 0.5062, 0.2586], ["O", "4c", 0.2515, 0.5085, 0.7443], ["O", "4c", 0.243, 0.7532, 0.2668], ["O", "4c", 0.2475, 0.7591, 0.7509]], "relaxed_in": "optB86b-vdW", "starting_structure": "a guess, made by putting two H in place of one Mg in eight in wadsleyite from the Crystallography Open Database"}, "notes_on_the_results": {"notes": ["Elastic constants in GPa (atoms relaxed under strains of about 1%, x along a and y in the plane of a and b): C₁₁ = 252, C₁₂ = 64.9, C₁₃ = 85.5, C₂₂ = 284, C₂₃ = 71.5, C₃₃ = 273, C₄₄ = 87.2, C₅₅ = 90.7, C₆₆ = 82.1, C₁₅ = −20.4, C₂₅ = 12.3, C₃₅ = −12.2, C₄₆ = 2.3.", "A polycrystal, by Hill's mean: bulk modulus 139 GPa, shear modulus 90.2 GPa, Young's modulus 222 GPa, Poisson's ratio 0.23."]}, "run_times": {"this_calculation": ["The learned potential PET-OMat, finite-difference Hessian to precondition DFT's relaxation, 9 runs (29 atoms): 20 to 41 s each on 4 vCPUs (AMD EPYC), summing to 4.8 min.", "VASP, optB86b-vdW relaxation in a fixed cell for the elastic constants, 9 runs (29 atoms, 72 k-points): from 3.7 min (2 steps) to 12 min (3 steps) on 32 vCPUs, summing to 65 min.", "Together these used 35 vCPU-hours."]}}